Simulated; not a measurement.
{"formula": "RhPd3Pt2", "space_group": "P4/mmm", "property": "magnetocrystalline anisotropy and orbital moments", "method": {"name": "r²SCAN with spin–orbit coupling, in the projected form, by second variation, summed by tetrahedra", "program": "dft", "known_error": "On 20 ferromagnetic metals in our tests, given their measured structures and orders, it had the measured easy direction for 16 and the anisotropy constant within a factor of two for 10, but another order can reverse its sign. r²SCAN has no unique form for spins that can tilt. On 60 random magnets with small cells, in the DFT code but with smearing, older PAW data and coarser k-meshes, the spin–orbit part in its multicollinear form, which we trust less, differed from the projected form's by a median of 21%, and had the other sign for 6. In the projected form, second variation came within 10% of self-consistent runs for 56 of the 58 of those that had both."}, "notes": ["The anisotropy field is 2K/M, the magnetic hardness is √(K/μ₀M²), and the bound on the energy product is for a coercivity as large as that field.", "With so heavy an element, second variation can be a third off a self-consistent result.", "The anisotropy is for 0 K, and includes the dipolar energy. We haven't tested the orbital moments against measurements.", "An element's sites are numbered as they come in the structure.", "The remaining notes are on the crystal's structure and ground state.", "The magnetic orders were compared without spin–orbit coupling, which is strong on Rh, and can change which is lowest.", "r²SCAN can give a metal moments that are too large, or that the real one lacks, and can choose the wrong order."], "values": {"anisotropy_constant_MJ_per_m3": 3.82, "anisotropy_energy_meV_per_magnetic_atom": 2.1, "easy_axis": "c", "direction_is_clear_of_the_k_point_error": true, "anisotropy_field_T": 24, "magnetic_hardness_parameter": 5.57, "bound_on_the_energy_product_kJ_per_m3": 31, "spin_magnetisation_T": 0.39, "orbital_moments_μB": {"spins along c": {"Rh": 0.107, "Pd1": 0.009, "Pd2": 0.033, "Pt": 0.079}, "spins along [110]": {"Rh": 0.104, "Pd1": -0.012, "Pd2": 0.022, "Pt": 0.113}}}, "structure": {"cell": {"a": 2.745, "c": 11.883}, "sites": [["Rh", "1a", 0, 0, 0], ["Pd", "1d", 0.5, 0.5, 0.5], ["Pd", "2h", 0.5, 0.5, 0.162], ["Pt", "2g", 0, 0, 0.332]], "relaxed_in": "r²SCAN", "starting_structure": "a calculated one from the Alexandria database"}, "ground_state": {"method": "r²SCAN", "program": "dft", "energy_above_hull_meV_per_atom": 39, "magnetic_order": "ferromagnetic"}, "notes_on_the_results": {"notes": ["Spin–orbit coupling is added to the collinear state by second variation. In r²SCAN the spin moments within atomic spheres are Rh 1.27, Pd1 0.33, Pd2 0.46, Pt 0.30 μB. The magnetic atoms are taken to be those of Rh.", "The easy axis is c. Spins at right angles to it, along [110], cost 2.13 meV per magnetic atom more, so K = 3.82 MJ/m³, to within about 0.31 from the k-points and how they are summed.", "In meV per magnetic atom, the energy along [110] less that along c is made of +1.80 from spin–orbit coupling in second variation with smearing, +0.35 from removing the smearing and −0.01 from the dipolar fields between the atoms (without a sample's shape). Half the change in each element's spin–orbit energy is Rh +0.94, Pd −1.00, Pt +1.44. That splits what two elements cause together equally between them, and would add up to the first part if second order were exact.", "Orbital moments are means over a site's atoms, projected on orthogonalised (Löwdin) atomic orbitals, in second variation, and positive where parallel to the atom's spin.", "The dipolar part is summed over the spin density of the run without spin–orbit coupling. It leaves out each atom's field on itself, taking an atom to be all the points that lie nearest to it.", "In its projected form, r²SCAN sees the spin density only along the direction that is being tested, so a tilt of the spins away from that direction has no exchange field.", "The finest k-mesh has 10,800 points. The directions' energies are summed on it by tetrahedra, which have no smearing but converge more slowly with the k-mesh. The density, the spin and orbital moments and the elements' shares have a Gaussian smearing of 0.1 eV. The PAW data and the cutoff, of 627 eV, are the defaults of the DFT code."]}, "run_times": {"this_property": ["r²SCAN single point (6 atoms, 400 k-points, spin-polarised): 33 s on 4 vCPUs (Intel Xeon).", "NumPy and SciPy, dipolar sum over the spin density: 4 s on 4 vCPUs (Intel Xeon).", "r²SCAN single point with force-theorem magnetic anisotropy, continued from the converged state, 2 runs (6 atoms, 400 k-points, spin-polarised): 3.2 min (3,200-point k-mesh for the non-self-consistent bands) and 7.3 min (10,800-point k-mesh for the non-self-consistent bands) on 4 vCPUs (Intel Xeon).", "Together these used 45 vCPU-minutes."]}}